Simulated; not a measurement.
{"material": "Pm-3m CoGa(110) on I4/mcm TiSb₂(101)", "family": "joints between two conductors", "design": {"substrate": "TiSb2", "film": "CoGa", "fit": 1}, "method": "One abrupt interface between two stoichiometric slabs in vacuum, at 0 K, with the film strained to the substrate. Indices are on the axes of each space group's standard setting. Each crystal was relaxed beforehand in r²SCAN+rVV10 in VASP. The learned potential PET-MAD ranked its faces and endings, and with D3 chose the arrangement, and but for magnetic metals and some other magnets set the film's thinning and inner displacements and each slab's far face, which DFT holds as they are. r²SCAN+rVV10 in our DFT code (PAW, 480 eV, dipole correction) relaxed up to 6 Å on each side of the interface, and the same atoms of each slab alone, for up to three pairs of endings. The values are those of the pair with the highest work of separation less the cost of its two cuts, which is the potential's less what the bare slabs gain in DFT.", "check_against_measurements": {"summary": "The works were compared with published values for 30 pairs. The 6 pairs of solid elements, whose values rest on estimated surface energies, were 0.27 J/m² off (root mean square), but the 24 of a metal on a carbide, nitride or boride, mostly measured as liquid drops and then raised by 28% (the median by which the solid metals' calculated surface energies exceed their liquids' measured surface tensions), were 1.3 J/m² too high on average, and their differences hardly beat predicting none (1.15 against 1.26 J/m²). The work functions of 41 faces, nearly all of elements, were 0.31 eV off, and 0.11 eV too low on average. Works between other compounds, and the distance, are unchecked. About a fifth of the library was added after this comparison: most of its magnets, ordered alloys and semimetals, every crystal of over 24 atoms, and those with Pr, Nd or a noble gas.", "properties": {"work of separation": {"bar": "missed, with an error in a change of 1.18 J/m², against a bar of 0.45 and 1.44 for predicting no change", "least_change_taken_as_resolved": "1.45 J/m²"}, "contact potential": {"bar": "missed, with an error in a change of 0.41 eV, against a bar of 0.30 and 0.82 for predicting no change", "least_change_taken_as_resolved": "0.45 eV"}}}, "warnings": ["CoGa is taken to have no magnetic order, and so has no spin here, whether or not r²SCAN would give it a moment.", "Nothing tests how far the two crystals would react in time, or whether this interface could be grown. Other faces, endings or oxygen contents can give very different values."], "substrate": {"formula": "TiSb2", "space_group": "I4/mcm", "lattice_lengths_A": [6.677, 6.677, 5.785], "face": "(101)", "cells_in_the_ending": 1, "outer_planes_before_relaxing": "Sb, Ti at 0.4 Å, Sb at 0.9 Å, Sb at 2.2 Å", "on_the_relaxed_bare_face": "each element's outermost atom lies at a depth of 0.0 Å for Sb and 0.5 Å for Ti", "bare_work_function_eV": 4.32}, "film": {"formula": "CoGa", "space_group": "Pm-3m", "lattice_lengths_A": [2.836, 2.836, 2.836], "face": "(110)", "cells_in_the_ending": 1, "outer_planes_before_relaxing": "CoGa, CoGa at 2.0 Å", "on_the_relaxed_bare_face": "each element's outermost atom lies at a depth of 0.0 Å for Ga and 0.3 Å for Co", "note": "The lattice lengths are the unstrained crystal's, and the bare levels the strained film's.", "bare_work_function_eV": 5.01}, "fit": "8 cells of CoGa(110) on 3 of TiSb₂(101), with [001] along [1-1-1], in 88.5 Å² and 150 atoms; the film is strained by +2.0% and −4.6% in the plane and +1.2% along its normal", "values": {"work_of_separation_J_per_m2": 1.95, "shortest_distance_across_A": 2.46, "contact_potential_eV": 0.69}, "standard_errors": {}, "definitions": {"work_of_separation_J_per_m2": "The energy to part the interface into two relaxed slabs, with the film still strained.", "shortest_distance_across_A": "The shortest distance between an atom of the substrate and one of the film.", "contact_potential_eV": "The film's work function less the substrate's, on the bare faces that join."}, "search": ["the learned potential PET-MAD, with D3's dispersion, relaxed 32 placings, and has a work of separation of 2.22 J/m² for this one", "TiSb₂ ends, before relaxing and in one cell of its face, in Sb, Ti at 0.4 Å, Sb at 0.9 Å, Sb at 2.2 Å", "CoGa ends, before relaxing and in one cell of its face, in CoGa, CoGa at 2.0 Å"], "other_endings": [], "bonding": "shortest distance across 2.46 Å (Co–Sb, the film's atom first); contacts within 1.17 times their covalent radii and 0.7 Å of both atoms' shortest: Co–Sb 9.0 per nm² at 2.46–3.02 Å, Co–Ti 6.8 per nm² at 2.57–3.14 Å, Ga–Sb 7.9 per nm² at 2.62–2.97 Å, Ga–Ti 5.7 per nm² at 2.75–3.25 Å", "structure": {"cell_A": [[5.537, 0.0, 0.0], [-1.005, 15.981, 0.0], [0.0, 0.0, 38.4]], "symbols": "Sb Ti Sb Sb Ti Sb Sb Ti Sb Sb Ti Sb Sb Ti Sb Sb Ti Sb Sb Ti Sb Sb Ti Sb Sb Ti Sb Sb Ti Sb Sb Ti Sb Sb Ti Sb Sb Ti Sb Sb Ti Sb Sb Ti Sb Sb Ti Sb Sb Ti Sb Sb Ti Sb Co Ga Co Ga Co Ga Co Ga Co Ga Co Ga Co Ga Co Ga Co Ga Co Ga Co Ga Co Ga Co Ga Co Ga Co Ga Co Ga Co Ga Co Ga Co Ga Co Ga Co Ga Co Ga Co Ga Co Ga Co Ga Co Ga Co Ga Co Ga Co Ga Co Ga Co Ga Co Ga Co Ga Co Ga Co Ga Co Ga Co Ga Co Ga Co Ga Co Ga Co Ga Co Ga Co Ga Co Ga Co Ga Co Ga Co Ga Co Ga", "substrate_atoms": 54, "positions_from_the_learned_potential_A": [[4.09, 0.3, 7.2], [1.24, 0.82, 7.7], [2.61, 3.37, 7.85], [5.26, 2.78, 9.16], [1.28, 5.17, 9.81], [2.54, 0.6, 10.21], [2.53, 3.17, 11.51], [-0.25, 3.99, 11.93], [5.32, 1.11, 12.37], [2.23, 0.42, 13.7], [3.76, 2.85, 14.15], [0.98, 3.66, 14.57], [5.02, 0.88, 15.91], [2.2, 1.68, 16.28], [3.73, 4.12, 16.87], [0.78, 3.5, 18.28], [0.76, 0.62, 18.54], [3.59, 1.65, 18.7], [0.06, 5.63, 7.2], [2.75, 6.15, 7.7], [4.12, 8.7, 7.85], [1.23, 8.11, 9.16], [2.79, 10.5, 9.81], [4.05, 5.93, 10.21], [4.04, 8.5, 11.51], [1.26, 9.31, 11.93], [1.3, 6.44, 12.37], [3.74, 5.74, 13.7], [-0.25, 8.18, 14.09], [2.54, 9.0, 14.52], [1.0, 6.23, 15.82], [3.75, 7.0, 16.23], [-0.24, 9.44, 16.67], [2.27, 8.81, 17.83], [2.08, 6.12, 18.51], [4.82, 6.76, 18.79], [1.57, 10.96, 7.2], [4.26, 11.47, 7.7], [0.09, 14.03, 7.85], [2.74, 13.44, 9.16], [4.3, 15.83, 9.81], [0.02, 11.26, 10.21], [0.01, 13.83, 11.51], [2.78, 14.64, 11.93], [2.81, 11.76, 12.37], [-0.28, 11.07, 13.7], [1.24, 13.53, 14.16], [4.01, 14.32, 14.61], [2.58, 11.61, 15.83], [-0.24, 12.35, 16.32], [1.26, 14.77, 16.89], [3.83, 14.16, 18.54], [3.83, 11.08, 18.55], [1.09, 11.63, 18.73], [3.56, 0.74, 30.88], [4.81, 2.74, 31.2], [3.43, 2.74, 28.94], [4.94, 0.74, 28.97], [3.55, 0.74, 26.94], [4.81, 2.74, 26.96], [3.43, 2.75, 24.95], [4.93, 0.75, 24.95], [3.54, 0.74, 22.96], [4.84, 2.74, 22.93], [3.43, 2.72, 21.0], [4.96, 0.77, 20.97], [2.8, 12.73, 30.88], [4.06, 14.73, 31.2], [2.68, 14.72, 28.94], [4.18, 12.73, 28.97], [2.8, 12.73, 26.94], [4.06, 14.73, 26.96], [2.67, 14.73, 24.95], [4.17, 12.73, 24.96], [2.78, 12.73, 22.97], [4.05, 14.73, 22.93], [2.71, 14.75, 20.95], [4.15, 12.7, 20.91], [3.05, 8.73, 30.88], [4.31, 10.73, 31.2], [2.93, 10.73, 28.94], [4.44, 8.73, 28.97], [3.05, 8.73, 26.94], [4.31, 10.73, 26.96], [2.92, 10.72, 24.93], [4.44, 8.73, 24.91], [3.06, 8.72, 22.89], [4.29, 10.72, 22.9], [2.89, 10.73, 20.89], [4.42, 8.81, 20.76], [3.3, 4.74, 30.88], [4.56, 6.74, 31.2], [3.18, 6.73, 28.94], [4.69, 4.74, 28.97], [3.3, 4.74, 26.94], [4.56, 6.74, 26.96], [3.19, 6.74, 24.94], [4.7, 4.74, 24.94], [3.33, 4.73, 22.96], [4.58, 6.73, 22.89], [3.25, 6.7, 20.84], [4.7, 4.66, 20.85], [0.79, 0.74, 30.88], [2.04, 2.74, 31.2], [0.66, 2.74, 28.94], [2.17, 0.74, 28.97], [0.79, 0.74, 26.94], [2.04, 2.74, 26.96], [0.66, 2.75, 24.95], [2.17, 0.74, 24.96], [0.79, 0.75, 23.0], [2.03, 2.75, 22.92], [0.68, 2.74, 20.85], [2.16, 0.7, 20.9], [0.03, 12.73, 30.88], [1.29, 14.73, 31.2], [-0.09, 14.72, 28.94], [1.42, 12.73, 28.97], [0.03, 12.73, 26.94], [1.29, 14.73, 26.96], [-0.1, 14.73, 24.95], [1.41, 12.73, 24.95], [-0.0, 12.74, 22.97], [1.26, 14.74, 22.91], [-0.2, 14.77, 20.88], [1.37, 12.87, 20.99], [0.28, 8.73, 30.88], [1.54, 10.73, 31.2], [0.16, 10.73, 28.94], [1.67, 8.73, 28.97], [0.28, 8.73, 26.94], [1.54, 10.73, 26.96], [0.15, 10.72, 24.94], [1.67, 8.73, 24.91], [0.29, 8.73, 22.88], [1.53, 10.73, 22.9], [0.15, 10.75, 20.89], [1.67, 8.7, 20.72], [0.54, 4.74, 30.88], [1.79, 6.74, 31.2], [0.41, 6.73, 28.94], [1.92, 4.74, 28.97], [0.54, 4.74, 26.94], [1.79, 6.74, 26.96], [0.42, 6.74, 24.93], [1.92, 4.74, 24.94], [0.56, 4.74, 22.93], [1.83, 6.73, 22.9], [0.49, 6.67, 20.93], [1.99, 4.69, 20.86]], "relaxed_positions_A": [[4.09, 0.3, 7.2], [1.24, 0.82, 7.7], [2.61, 3.37, 7.85], [5.26, 2.78, 9.16], [1.28, 5.17, 9.81], [2.54, 0.6, 10.21], [2.53, 3.17, 11.51], [-0.25, 3.99, 11.93], [5.32, 1.11, 12.37], [2.23, 0.42, 13.7], [3.77, 2.85, 14.14], [0.99, 3.66, 14.57], [5.03, 0.89, 15.92], [2.24, 1.71, 16.3], [3.78, 4.13, 16.85], [0.81, 3.51, 18.29], [0.78, 0.62, 18.57], [3.59, 1.64, 18.73], [0.06, 5.63, 7.2], [2.75, 6.15, 7.7], [4.12, 8.7, 7.85], [1.23, 8.11, 9.16], [2.79, 10.5, 9.81], [4.05, 5.93, 10.21], [4.04, 8.5, 11.51], [1.26, 9.31, 11.93], [1.3, 6.44, 12.37], [3.74, 5.74, 13.7], [-0.25, 8.19, 14.09], [2.54, 9.02, 14.5], [1.01, 6.24, 15.83], [3.78, 7.03, 16.21], [-0.21, 9.46, 16.65], [2.29, 8.82, 17.84], [2.13, 6.15, 18.52], [4.85, 6.8, 18.81], [1.57, 10.96, 7.2], [4.26, 11.47, 7.7], [0.09, 14.03, 7.85], [2.74, 13.44, 9.16], [4.3, 15.83, 9.81], [0.02, 11.26, 10.21], [0.01, 13.83, 11.51], [2.78, 14.64, 11.93], [2.81, 11.76, 12.37], [-0.28, 11.07, 13.7], [1.25, 13.53, 14.13], [4.02, 14.34, 14.58], [2.6, 11.62, 15.81], [-0.21, 12.38, 16.31], [1.31, 14.76, 16.87], [3.85, 14.16, 18.51], [3.87, 11.1, 18.57], [1.13, 11.64, 18.73], [3.58, 0.74, 30.93], [4.83, 2.74, 31.25], [3.45, 2.74, 29.0], [4.96, 0.74, 29.02], [3.58, 0.74, 26.99], [4.83, 2.74, 27.02], [3.45, 2.74, 24.98], [4.95, 0.74, 24.99], [3.56, 0.74, 22.99], [4.85, 2.74, 22.95], [3.45, 2.74, 21.02], [4.98, 0.77, 20.99], [2.82, 12.73, 30.93], [4.08, 14.73, 31.25], [2.7, 14.72, 29.0], [4.2, 12.73, 29.02], [2.82, 12.73, 26.99], [4.08, 14.73, 27.02], [2.69, 14.73, 24.98], [4.2, 12.73, 24.99], [2.81, 12.72, 23.0], [4.07, 14.73, 22.95], [2.73, 14.77, 20.95], [4.18, 12.71, 20.92], [3.07, 8.73, 30.93], [4.33, 10.73, 31.25], [2.95, 10.73, 29.0], [4.46, 8.73, 29.02], [3.07, 8.73, 26.99], [4.33, 10.73, 27.02], [2.94, 10.72, 24.97], [4.46, 8.73, 24.96], [3.08, 8.73, 22.93], [4.33, 10.72, 22.93], [2.96, 10.71, 20.94], [4.46, 8.8, 20.79], [3.32, 4.74, 30.93], [4.58, 6.74, 31.25], [3.2, 6.73, 29.0], [4.71, 4.74, 29.02], [3.32, 4.74, 26.99], [4.58, 6.74, 27.02], [3.21, 6.74, 24.98], [4.72, 4.74, 24.98], [3.34, 4.73, 22.99], [4.6, 6.74, 22.92], [3.25, 6.69, 20.89], [4.72, 4.68, 20.87], [0.81, 0.74, 30.93], [2.06, 2.74, 31.25], [0.68, 2.74, 29.0], [2.19, 0.74, 29.02], [0.81, 0.74, 26.99], [2.06, 2.74, 27.02], [0.68, 2.74, 24.98], [2.19, 0.74, 25.0], [0.81, 0.75, 23.02], [2.05, 2.75, 22.94], [0.69, 2.75, 20.87], [2.18, 0.72, 20.92], [0.05, 12.73, 30.93], [1.31, 14.73, 31.25], [-0.07, 14.72, 29.0], [1.44, 12.73, 29.02], [0.05, 12.73, 26.99], [1.31, 14.73, 27.02], [-0.08, 14.73, 24.99], [1.43, 12.73, 24.99], [0.03, 12.74, 23.0], [1.29, 14.74, 22.94], [-0.16, 14.78, 20.91], [1.4, 12.88, 21.02], [0.3, 8.73, 30.93], [1.56, 10.73, 31.25], [0.18, 10.73, 29.0], [1.69, 8.73, 29.02], [0.3, 8.73, 26.99], [1.56, 10.73, 27.02], [0.18, 10.73, 24.97], [1.69, 8.73, 24.95], [0.31, 8.74, 22.92], [1.56, 10.73, 22.92], [0.19, 10.77, 20.9], [1.72, 8.7, 20.75], [0.56, 4.74, 30.93], [1.81, 6.74, 31.25], [0.43, 6.73, 29.0], [1.94, 4.74, 29.02], [0.56, 4.74, 26.99], [1.81, 6.74, 27.02], [0.43, 6.74, 24.97], [1.94, 4.74, 24.98], [0.57, 4.74, 22.96], [1.85, 6.73, 22.93], [0.49, 6.69, 20.98], [1.99, 4.7, 20.89]], "largest_force_eV_per_A": 0.017}, "run_times": ["structure search with the learned potential PET-MAD and D3 (150 atoms): 193 s on 16 vCPUs (AMD EPYC).", "r²SCAN+rVV10 relaxation of a slab in our DFT code, 3 runs (54 to 150 atoms): 42 to 776 s each on 16 vCPUs (AMD EPYC, Intel Xeon).", "r²SCAN+rVV10 single point of a slab in our DFT code, 3 runs (54 to 150 atoms): 44 to 317 s each on 16 vCPUs (AMD EPYC, Intel Xeon)."]}